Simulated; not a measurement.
{"formula": "Ta4MoFe", "space_group": "P4/mmm", "property": "surface energy and work function", "of": {"face": "(0 0 1)", "terminations": ["Ta, with Fe at 1.49 Å beneath it as cut", "Ta, with Mo at 1.60 Å beneath it as cut"]}, "method": {"name": "r²SCAN on a slab", "program": "dft", "known_error": "In our r²SCAN tests on four faces of Fe and Ni, work functions were 0.25 to 1.0 eV too low, and Fe's mean surface energy matched measurement; other magnets' are untested."}, "notes": ["The slab was started in the crystal's magnetic order, and no other was tried at the face.", "The surface stress is rough: in our test on one face of a metal, it went from 0.8 to 1.9 N/m with the mesh and the thickness.", "The moments are sizes, for each element's outermost atoms, however deep those lie. Each is within a sphere whose radius is about 0.4 of its atom's shortest bond, so a change in that bond at the face changes the value by that alone.", "The cut breaks 39.7 Ta–Ta (2.87 Å), 9.9 Ta–Fe (3.27 Å) and 9.9 Ta–Mo (3.38 Å) bonds per nm², for the two new faces together.", "The slab's two sides differ, so its energy and stress are their means, and any pair of numbers is in the order of the terminations.", "The slab is bare and stoichiometric. A learned potential (PET-OMat) chose its cut and starting positions, from which r²SCAN relaxed it, with its middle held. A reconstruction may have been missed, and no other thickness was tried.", "The values leave out spin–orbit coupling.", "The remaining notes are on the crystal's structure and ground state.", "r²SCAN puts the magnetic metals Cr, Fe and Co too low in energy beside many of their compounds, so one that has been made can seem unstable, most of all where that element is among its competing phases.", "r²SCAN can give a metal moments that are too large, or that the real one lacks, and can choose the wrong order."], "values": {"mean_surface_energy_J_per_m2": 3.25, "work_function_eV": [4.3, 4.06], "mean_tensile_surface_stress_averaged_over_directions_N_per_m": 3.0, "outer_atoms_move_out_from_slab_middle_A": [{"Ta": -0.09}, {"Ta": -0.08}], "moment_within_spheres_of_topmost_atoms_μB": [{"Fe": 1.84}, {"Fe": 1.67}], "their_moment_within_spheres_in_the_crystal_μB": [{"Fe": 1.64}, {"Fe": 1.64}]}, "structure": {"cell": {"a": 3.176, "c": 9.739}, "sites": [["Ta", "2g", 0, 0, 0.347], ["Ta", "2h", 0.5, 0.5, 0.1638], ["Mo", "1a", 0, 0, 0], ["Fe", "1d", 0.5, 0.5, 0.5]], "relaxed_in": "r²SCAN", "starting_structure": "a calculated one from the Alexandria database", "slab": {"atoms": 12, "thickness_A": 19.5, "surface_cell": {"a": 3.18, "b": 3.18, "gamma": 90.0}}}, "ground_state": {"method": "r²SCAN", "program": "dft", "energy_above_hull_meV_per_atom": 17, "magnetic_order": "antiferromagnetic"}, "notes_on_the_results": {"notes": ["Another cut of this face gives 2.91 J/m²."]}, "run_times": {"this_property": ["The learned potential PET-OMat, first guess at the structure, which DFT may not use (12 atoms): 11 s on 4 vCPUs (AMD EPYC).", "The learned potential PET-OMat, screening and relaxations of candidate slabs, 4 runs (at most 96 atoms): from 24 s (1 face) to 2.9 min (14 faces) on 16 vCPUs, summing to 4.6 min.", "r²SCAN relaxation in a fixed cell, 4 runs (spin-polarised, cell with vacuum): from 23 s (12 atoms, 144 k-points, 5 steps) to 10 min (60 atoms, 24 k-points, 7 steps) on 16 vCPUs (Intel Xeon), summing to 24 min.", "r²SCAN relaxation in a fixed cell (24 atoms, 72 k-points, spin-polarised, cell with vacuum, 6 steps): 6 s on one H100 GPU.", "r²SCAN single point, 8 runs (spin-polarised): from 44 s (12 atoms, 1,296 k-points) to 6.8 min (60 atoms, 36 k-points, cell with vacuum) on 16 vCPUs, summing to 26 min.", "r²SCAN single point (24 atoms, 162 k-points, spin-polarised, cell with vacuum): 6 s on one H100 GPU.", "Together these used 15 vCPU-hours and 12 s of an H100.", "These runs were for 5 cuts of its faces together."]}}